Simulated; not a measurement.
{"fragment": "SiH3SiHSiH3", "formula": "Si3H7", "covered_by": "C6H6*, 3 in the cell, or 1.7 a nm²", "abbreviations": {"C6H6": "benzene, C6H6"}, "face": "C54-TiSi₂(111)", "about": "Part of a network of reactions for the thermal atomic layer deposition of TiSi2 on itself. The slab was cut from the crystal at rev-vdW-DF2's lattice (a = 4.805, b = 8.267, c = 8.541 Å), and is 6.9 Å thick, with its lowest 42% of atoms held and Si outermost. In rev-vdW-DF2 it had the lowest surface energy of 26 endings of 9 low-index faces that aren't polar, each in its smallest cell, at chemical potentials midway between those of the film's equilibria with its two neighbouring solids. In rev-vdW-DF2's tests of this slab with Cl, CO and an adatom, a finer k-mesh than the energies' moved an energy of adsorption by up to 0.01 eV (1.1%), a wider cell (where the site was the same) by 0.006 eV (0.5%), and more held layers by 0.04 eV (3.5%), where the percentages are of those energies' mean size. The film is taken to be this form of the crystal, though it may grow in another, or be amorphous.", "method": "Plane-wave PAW DFT in our DFT code. rev-vdW-DF2 made the structures and vibrations, from starts that learned potentials proposed, and r²SCAN+rVV10, optB88-vdW and RPBE are single points on those structures. optB88-vdW is close kin to rev-vdW-DF2, so their agreement shows little. RPBE has no dispersion, so it binds large fragments too weakly, to the slab and to each other. A star marks what is adsorbed. Energies are electronic, with no zero-point energy unless they say so. PET-MAD ran with D3 dispersion. The slab is Ti32Si64, with its lowest 40 atoms held, in a cell of 1.82 nm² by 25 Å, with a dipole correction. Its k-mesh is 2×2 shifted for structures and 2×2 shifted for energies, which are extrapolated from a Gaussian smearing of 0.2 eV. Each energy had a search for lower electronic states. rev-vdW-DF2's also tested for a magnet, and the other methods have spin only where it found one. In a bond or a structure the slab's atoms are marked (s) and the layer's (l), and z is from the slab's highest atom under the layer alone. Atoms count as bonded within 1.22 times the sum of their covalent radii plus 0.1 Å, and hollows of different stacking aren't told apart. Wavenumbers are with the slab held still, so by the reduced mass the stretch of a bond to one of its atoms is too low, by up to about half where that atom is much the lighter. The layer is held still too, so the stretch of a heavy atom's bond to one of its light atoms can be several times too low. The layer's copies are spectators, and whatever the equation names is added to them. Every structure has that same count, which stay whole on the slab but are arranged anew, and its energy is taken against the layer alone, as its own search arranged it, which needn't be the lowest way. What is added can squeeze the spectators into the rest of a small cell, which can cost more than on a wide face at this coverage. Only a metal atom that is added, bare or in a complex, may bond to spectators, and not if one of its ligands is their like. Any other bond to one counts as another species, and so as another step. Whether such a layer would form, or last at a process's temperature, isn't tested here.", "the_layer_alone_in_rev-vdW-DF2": {"copies_by_their_bonds": {"no bond to the slab": 3}}, "known_errors": ["Against 9 binding energies of H, O and small molecules on Ru, Rh and Ir, derived from measurements, the mean absolute error was 0.33 eV (29% of the mean size) in rev-vdW-DF2, 0.49 (43%) in r²SCAN+rVV10, 0.33 (29%) in optB88-vdW and 0.29 (25%) in RPBE. In rev-vdW-DF2, all of them were too strong. RPBE's error is mostly that of NH₃ and two alkanes, which it binds too weakly or not at all. In rev-vdW-DF2, 7 differences between them of over 0.2 eV (0.61 on average) were 25% off, and 100% had the right sign. So rev-vdW-DF2 missed our pass mark (0.2 eV and 25%, with differences under 50% off and 85% right in sign). Trends between faces are barely tested. No measured case had a halogen, a precursor or a large ligand, or was on Mo or a compound.", "That check is of clean faces. Among spectators only two values were checked, water's binding among O on Ru and CO's barrier to burning among O on Rh (with 0.44 of a layer, against the measured 0.5), and the mean absolute error was 0.18 eV (20% of the mean size) in rev-vdW-DF2, 0.33 (37%) in r²SCAN+rVV10, 0.18 (21%) in optB88-vdW and 0.27 (30%) in RPBE. These are too few for a pass.", "A lower arrangement may exist. A fragment that is no step's reactant has seldom had such a start.", "Of 161 random states and tops on covered faces, a search twice as long from another seed found one lower by over 0.1 eV for 29 (18%), by 1.12 eV at most, and only a higher one for 25. It found one for 1 of the 2 that had none.", "In 14 random cases with no spin in the narrower cells, VASP's r²SCAN+rVV10 gave the saddles' heights over their two ends within 0.008 eV of this program's on average (1.0% of their mean size), and 0.04 eV at worst."], "search": "The learned potential PET-MAD relaxed 72 starts, and then 32 changes to the lowest. Some were set aside, as it bonded to a spectator (10 starts); a spectator rose out of contact with the slab (1 start); it broke up (1 start). Another learned potential relaxed the lowest again. DFT relaxed 4 of the proposed structures.", "reaction": "3 SiH4(g) → SiH3SiHSiH3* + 2.5 H2(g)", "its_energy_eV": {"covered": {"rev-vdW-DF2": -0.82, "r²SCAN+rVV10": -0.71, "optB88-vdW": -0.7, "RPBE": 0.45, "range": "1.27 eV, 190% of their mean size (0.12 eV without RPBE)", "signs": "differ, but only by RPBE's"}, "clean": {"rev-vdW-DF2": -0.74, "r²SCAN+rVV10": -0.67, "optB88-vdW": -0.7, "RPBE": 0.26}}, "rise_from_the_clean_face_eV": {"rev-vdW-DF2": -0.08, "r²SCAN+rVV10": -0.04, "optB88-vdW": 0.0, "RPBE": 0.19, "range": "0.27 eV, of values near zero (0.08 eV without RPBE)", "signs": "differ, but only by RPBE's"}, "in_rev-vdW-DF2": {"bonded": "Si to 2 Si and 1 Ti; H to 1 Ti; Si to 1 Si and 1 Ti", "bonded_on_the_clean_face": "Si to 1 Si and 1 Ti", "bonds_to_the_slab_Å": {"Si1–Si(s)": [2.46, 2.92], "Si1–Ti(s)": [2.72], "H4–Ti(s)": [1.89], "Si5–Si(s)": [2.41], "Si5–Ti(s)": [2.64]}, "own_bonds_Å": {"Si1–H2": 1.51, "Si1–H3": 1.5, "Si1–H4": 1.64, "Si1–Si5": 2.8, "Si5–H6": 1.52, "Si5–Si7": 2.36, "Si7–H8": 1.5, "Si7–H9": 1.5, "Si7–H10": 1.5}, "bader_charge_e": -0.51, "bader_charges_e": {"Si1": 1.64, "Si5": 0.44, "Si7": 1.9}, "work_function_eV": {"the_layer_alone": 4.35, "with_it": 4.47}, "wavenumbers_cm-1": "48 85 110 120 141 164 173 249 258 405 425 452 480 486 539 635 701 723 834 868 899 911 1224 1339 1993 2049 2069 2116 2126 2135", "to_the_nearest_spectators_Å": ["H6–H(l) 2.63", "Si5–H(l) 3.33", "Si7–H(l) 3.41"], "structure_Å": "Si1 0.00 0.00 1.57; H2 -1.26 -0.18 2.38; H3 1.17 -0.06 2.51; H4 0.24 -1.50 0.95; Si5 -0.06 2.80 1.49; H6 -1.22 2.55 2.43; Si7 1.78 2.99 2.96; H8 3.07 2.58 2.33; H9 1.54 2.13 4.17; H10 1.94 4.40 3.45; Ti(s) 0.10 -1.13 -0.90; Si(s) 0.28 1.39 -0.44; Si(s) 2.38 0.10 -0.11; Ti(s) -0.39 3.75 -0.96; H(l) -3.48 1.32 2.93; H(l) -0.10 5.87 2.77; H(l) 4.46 5.06 3.39"}, "notes": ["Some of the clean face's values are from a cell of another width."], "run_times": ["a search for a fragment's layers with the learned potential PET-MAD (192 atoms): 5,663 s on 16 vCPUs (AMD EPYC).", "anneals by molecular dynamics, and relaxations with a learned potential, and not DFT (132 atoms): 143 s on one shared H100.", "relaxations with a learned potential, and not DFT, 2 runs (132 to 142 atoms): 1 to 3 s each on one shared H100.", "rev-vdW-DF2 relaxation of a slab in our DFT code, 8 runs (132 to 142 atoms): 192 to 1,382 s each on 16 vCPUs (AMD EPYC, Intel Xeon).", "rev-vdW-DF2 single point on a slab in our DFT code, with a search for lower electronic states, 4 runs (132 to 142 atoms): 32 to 478 s each on 16 vCPUs (AMD EPYC, Intel Xeon).", "a search for a fragment's poses with the learned potential PET-MAD (106 atoms): 511 s on 16 vCPUs (AMD EPYC).", "a search for a fragment's poses among spectators with the learned potential PET-MAD (142 atoms): 679 s on 16 vCPUs (AMD EPYC).", "r²SCAN+rVV10 single point on a slab in our DFT code, with a search for lower electronic states, 2 runs (132 to 142 atoms): 161 to 273 s each on 16 vCPUs (AMD EPYC, Intel Xeon).", "optB88-vdW single point on a slab in our DFT code, with a search for lower electronic states, 2 runs (132 to 142 atoms): 44 to 52 s each on 16 vCPUs (AMD EPYC).", "RPBE single point on a slab in our DFT code, with a search for lower electronic states, 2 runs (132 to 142 atoms): 50 to 68 s each on 16 vCPUs (AMD EPYC, Intel Xeon).", "rev-vdW-DF2 force constants of an adsorbate by finite differences in our DFT code, 2 runs (142 atoms): 571 to 893 s each on 16 vCPUs (AMD EPYC, Intel Xeon)."]}